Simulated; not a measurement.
{"formula": "LaIn2S4", "space_group": "Cmcm", "property": "electric field gradients and quadrupole couplings", "method": {"name": "r²SCAN", "program": "dft", "known_error": "In our tests on 74 crystals, 83 quadrupole couplings of various elements lay typically 10% from the measured ones, and within 25% four times in five, though small ones can be far off."}, "notes": ["The gradients are for atoms at rest. Vzz is the tensor's principal value of largest size. A coupling is the size of eQVzz/h, for the isotope's tabulated quadrupole moment Q (Stone, IAEA, INDC(NDS)-0833, 2021). A site's number counts its element's sites in the structure's order.", "Spin–orbit coupling is left out, which can move the gradients at and beside In. In our tests it moved some heavy elements' by next to nothing, and Bi's in Bi₂Se₃ by over half."], "caution": "Some of these results are doubtful; see the notes after them.", "values": {"sites": {"La": {"Vzz_1e21_V_per_m2": -10.6, "asymmetry": 1.0, "isotope": "139La", "quadrupole_coupling_size_MHz": 52.6, "highest_NQR_line_MHz": 10.1}, "In": {"Vzz_1e21_V_per_m2": -8.63, "asymmetry": 0.15, "Vzz_axis": "towards a neighbouring S", "isotope": "115In", "quadrupole_coupling_size_MHz": 161, "highest_NQR_line_MHz": 26.8}, "S1": {"Vzz_1e21_V_per_m2": -8.97, "asymmetry": 0.38, "isotope": "33S", "quadrupole_coupling_size_MHz": 15.0, "highest_NQR_line_MHz": 7.7}, "S2": {"Vzz_1e21_V_per_m2": 9.16, "asymmetry": 0.6, "isotope": "33S", "quadrupole_coupling_size_MHz": 15.4, "highest_NQR_line_MHz": 8.14}, "S3": {"Vzz_1e21_V_per_m2": 1.02, "asymmetry": 0.78, "isotope": "33S", "quadrupole_coupling_size_MHz": 1.71, "highest_NQR_line_MHz": 0.938}}}, "structure": {"cell": {"a": 3.962, "b": 12.697, "c": 12.954}, "sites": [["La", "4c", 0, 0.1126, 0.25], ["In", "8f", 0, 0.3692, 0.0634], ["S", "4a", 0, 0, 0], ["S", "4c", 0, 0.4471, 0.25], ["S", "8f", 0, 0.2772, 0.6174]], "relaxed_in": "r²SCAN", "starting_structure": "a calculated one from the Alexandria database"}, "ground_state": {"method": "r²SCAN", "program": "dft", "energy_above_hull_meV_per_atom": 83, "magnetic_order": "none"}, "notes_on_the_results": {"notes": ["By Löwdin's projections, In's p orbital along the axis of Vzz holds 0.52 electrons, and the two across it 0.47 each on average. These counts move charge from anions to cations, so they compare only between sites with like neighbours, and to about 0.03 electron. In our tests an imbalance of under 0.2 electron followed the gradient poorly.", "At La, S1, S2 and S3, a coarser mesh of k-points may change the gradient by up to a quarter, or by 0.04 × 10²¹ V/m² where it is small.", "Where the asymmetry is near 1, Vzz's sign and axis say little."]}, "run_times": {"this_property": ["r²SCAN single point with electric field gradients, 2 runs (14 atoms): 13 s (324 k-points) and 15 s (640 k-points) on 16 vCPUs (AMD EPYC).", "r²SCAN single point (14 atoms, 324 k-points): 14 s on 16 vCPUs (AMD EPYC).", "Together these used 11 vCPU-minutes."]}}